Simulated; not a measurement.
{"formula": "Mn8Co", "space_group": "I4/mmm", "property": "Bader charges", "method": {"name": "r²SCAN, with Bader's analysis of the density", "program": "our DFT code", "known_error": "In our tests on over 100 crystals, our DFT code's and VASP's mean charges of an element differed by 0.01 e in the median, and by about 0.3 e at most, in perchlorates, where our DFT code's match a calculation with all the electrons."}, "notes": ["Sites are numbered by element in the order of the structure's list, and are given only where an element's atoms differ by 0.05 e or more.", "A Bader charge is not an oxidation state: in a salt it's usually smaller, and in an alloy it also counts how the atoms share the space.", "Our own script averages the atoms' charges, and gives any maximum of the density on a bond between two like atoms of a non-metal or metalloid to those atoms.", "Electrons between the atoms, as in an electride, count as an atom's unless the density has a maximum there.", "The remaining notes are on the crystal's structure and ground state.", "r²SCAN puts the magnetic metals Cr, Fe and Co too low in energy beside many of their compounds, so one that has been made can seem unstable, most of all where that element is among its competing phases.", "r²SCAN can give a metal moments that are too large, or that the real one lacks, and can choose the wrong order.", "r²SCAN's large moments on Mn made several metals' volumes over 5% too large in our tests."], "caution": "The crystal's structure or ground state is in some doubt; see the notes after the results.", "values": {"mean_charges_e": {"Mn": 0.08, "Co": -0.61}, "charges_of_unlike_sites_e": {"Mn1": 0.12, "Mn2": 0.03}, "mean_basin_volumes_Å3": {"Mn": 14.0, "Co": 14.6}}, "structure": {"cell": {"a": 9.041, "c": 3.096}, "sites": [["Mn", "8h", 0.3395, 0.3395, 0], ["Mn", "8i", 0.3294, 0, 0], ["Co", "2a", 0, 0, 0]], "relaxed_in": "r²SCAN", "starting_structure": "a calculated one from the Alexandria database"}, "ground_state": {"method": "r²SCAN", "program": "our DFT code", "energy_above_hull_meV_per_atom": 34, "magnetic_order": "antiferromagnetic"}, "notes_on_the_results": {"notes": ["The remaining notes are on the crystal's structure and ground state.", "The crystal's relaxation moved far from the starting structure."]}, "run_times": {"this_property": ["Our DFT code, r²SCAN single point with Bader charges (18 atoms, 540 k-points, spin-polarised): 65 s on 16 vCPUs (AMD EPYC)."]}}